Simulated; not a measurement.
{"formula": "BaGd2O4", "space_group": "Pnma", "property": "altermagnetism and spin splitting", "method": {"name": "r²SCAN", "program": "dft", "known_error": "Its classing of a given order agreed with a second analysis for all 137 antiferromagnets in our tests, so it is as sure as the calculated order and structure."}, "notes": ["These values belong to the calculated collinear order, which may well not be the real one, and another order would have others.", "The remaining notes are on the crystal's structure and ground state.", "The gap in r²SCAN is typically 20 to 30% too narrow, by our tests.", "r²SCAN can choose the wrong magnetic order, or give one to a crystal that really has none."], "values": {"is_altermagnet": false, "largest_spin_moment_within_a_sphere_μB": 6.85, "best_other_order_less_best_altermagnet_meV_per_magnetic_atom": -1.7}, "structure": {"cell": {"a": 10.5, "b": 3.514, "c": 12.259}, "sites": [["Ba", "4c", 0.2475, 0.25, 0.1483], ["Gd", "4c", 0.076, 0.25, 0.3887], ["Gd", "4c", 0.0773, 0.25, 0.8897], ["O", "4c", 0.071, 0.25, 0.575], ["O", "4c", 0.2897, 0.25, 0.8361], ["O", "4c", 0.3816, 0.25, 0.5187], ["O", "4c", 0.4826, 0.25, 0.2829]], "relaxed_in": "r²SCAN", "starting_structure": "a calculated one from the Materials Project"}, "ground_state": {"method": "r²SCAN", "program": "dft", "energy_above_hull_meV_per_atom": 0, "magnetic_order": "antiferromagnetic"}, "notes_on_the_results": {"notes": ["In the calculated order, spins are parallel out to 3.51 Å, and opposed in all of the Gd2–Gd2 pairs at 3.61 Å and in all of the Gd1–Gd1 pairs at 3.62 Å. An element's sites are numbered as they come in the structure. The real crystal's pattern can be another.", "It isn't an altermagnet, since an inversion takes one spin's atoms to the other's, which makes the two spins' bands the same at every k-point. Of the orders that were searched, the best altermagnet lies 1.7 meV per Gd higher. That compares the best order of each sort on the structure and k-points of the search's rougher runs, and so leaves out what each gains by relaxing.", "The remaining notes are on the crystal's structure and ground state.", "An estimate puts this formula's other structure higher. It rests on a stored DFT result in the DFT code's r²SCAN."]}}